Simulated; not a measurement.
{"formula": "Na2CrHfS4", "space_group": "P2/m", "property": "magnetic ground state among collinear orders", "method": {"name": "r²SCAN", "program": "dft", "known_error": "On metals of V to Ni other than oxides and halides in our tests, it told rightly whether a magnet has a net moment or is an antiferromagnet in 82 of 96, made strong magnets' net moments 14% too large on average, and gave moments to 13 of 22 that have no magnetic order. Its competing phases and elements may have used any of our builds. Put on one zero, their energies agreed within 0.13 meV per atom in nine of ten, but about one magnetic run in fifty ended in another state."}, "notes": ["The moments are spins alone, and a site's is that within a sphere whose radius is about 0.4 of its atom's shortest bond.", "The values with spin–orbit coupling rest on a further run, with no atom moved and the spins started along c. All the others leave it out.", "Plain r²SCAN's moments in the antiferromagnetic metals that we tested were about right where the measured ones are large, but 1 to 2 μB too high where those are about 2 μB or less. Plain r²SCAN also gives moments, small or large, to many metals that have no magnetic order.", "Without a U, r²SCAN can turn an insulating sulfide or selenide with moments into a metal, as r²SCAN did GaV₄S₈ in our tests, though most such metals had no gap in HSE06 either.", "r²SCAN puts the magnetic metals Cr, Fe and Co too low in energy beside many of their compounds, so this crystal's energy above the hull may be too high."], "caution": "Some of these results are doubtful; see the notes after them.", "structure": {"cell": {"a": 6.572, "b": 3.652, "c": 6.968, "beta": 109.88}, "sites": [["Na", "1a", 0, 0, 0], ["Na", "1e", 0.5, 0.5, 0], ["Cr", "1f", 0, 0.5, 0.5], ["Hf", "1g", 0.5, 0, 0.5], ["S", "2m", 0.2333, 0, 0.7016], ["S", "2n", 0.2751, 0.5, 0.2715]], "relaxed_in": "r²SCAN", "starting_structure": "a calculated one from the Alexandria database"}, "values": {"magnetic_order": "antiferromagnetic", "kind_of_order_is_decided_in_this_method": true, "net_moment_μB_per_formula_unit": 0.0, "site_moments_μB": {"Cr": [3.39, -3.39]}, "with_spin_orbit": {"sizes_of_spin_moments_μB": {"Cr": 3.38}}, "without_it_on_the_same_k_points": {"sizes_of_spin_moments_μB": {"Cr": 3.38}}, "list_of_orders": [{"order": "spins opposed in all of the Cr–Cr pairs at 3.66 Å, all at 6.56 Å and none at 6.97 Å", "energy_meV_per_magnetic_atom": -5.6}, {"order": "the ground state's order (spins opposed in all of the Cr–Cr pairs at 3.66 Å, all at 6.56 Å and all at 6.97 Å)", "energy_meV_per_magnetic_atom": -5.3}, {"order": "parallel spins", "energy_meV_per_magnetic_atom": 0}, {"order": "spins opposed in none of the Cr–Cr pairs at 3.66 Å, none at 6.56 Å and all at 6.97 Å", "energy_meV_per_magnetic_atom": 0.3}]}, "ground_state": {"method": "r²SCAN", "program": "dft", "energy_above_hull_meV_per_atom": 33}, "notes_on_the_results": {"notes": ["By their coarse meshes of k-points, the list's energies can be several meV off.", "Spins are opposed in all of the Cr–Cr pairs at 3.65 Å. The spins form alternating (1 1 −1) layers, 3.0 Å apart.", "This is the lowest state found from ten collinear starts. The list's distances and energies, per Cr, are from rougher runs with fewer k-points, on the structure relaxed from parallel spins. With the two compared states relaxed and with the full k-points, this state lies 6.4 meV per Cr below parallel spins. The order that is lowest in the list ends 0.3 meV per Cr above this one. The list leaves out further states, from +4.0 up."]}}